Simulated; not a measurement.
{"formula": "CaZrV2O7", "space_group": "C2", "property": "refractive index and optical absorption", "method": {"name": "r²SCAN+U by independent particles, moved to HSE06's gap, without excitons, local fields, phonons or spin–orbit coupling", "program": "dft", "known_error": "We have no test on magnets, and in our tests on 54 other crystals with direct gaps over 1.2 eV, it missed the refractive index measured below the gap by 3% on average."}, "notes": ["HSE06 can hold up moments and open a false gap in a compound that is really a metal, as many with one d electron or a mixed valence are.", "The onsets share the error of HSE06's gap. In our tests on seven magnetic oxides of Ti or V, HSE06's gap was 0.9 to 2.2 eV wider than the measured one.", "Coordinates of k are in the reciprocal axes of the conventional cell.", "The remaining notes are on the crystal's structure and ground state.", "r²SCAN+U can choose the wrong magnetic order, or give one to a crystal that really has none.", "A U can give moments to a compound with one d electron that really has none, as it does the metal SrVO₃, and VO₂, whose ions really pair."], "caution": "Some of these results are doubtful; see the notes after them.", "structure": {"cell": {"a": 6.618, "b": 9.144, "c": 5.087, "beta": 100.35}, "sites": [["Ca", "2a", 0, 0, 0], ["Zr", "2a", 0, 0.6185, 0], ["V", "4c", 0.2434, 0.3058, 0.4042], ["O", "2b", 0, 0.2854, 0.5], ["O", "4c", 0.0838, 0.7973, 0.2754], ["O", "4c", 0.2049, 0.4712, 0.2105], ["O", "4c", 0.247, 0.6443, 0.7958]], "relaxed_in": "r²SCAN+U (U = 1 eV on V)", "starting_structure": "a calculated one from the Open Quantum Materials Database"}, "values": {"refractive_index_at_long_wavelengths": 2.17, "electronic_permittivity": 4.7, "refractive_index_at_589_nm": 2.45, "refractive_index_at_589_nm_by_polarisation": {"along b": 2.07, "at 26° from c": 2.08, "at 16° from a": 3.07}, "birefringence_at_long_wavelengths": 0.483, "birefringence_at_589_nm": 1.001, "abbe_number": null, "onset_of_direct_absorption_at_1_per_μm_eV": 2.51, "onset_above_band_gap_eV": 0.2, "onset_of_direct_absorption_at_10_per_μm_eV": 2.58, "direct_absorption_at_589_nm_per_μm": 0, "efficiency_of_an_ideal_solar_cell_0.5_μm_thick_by_direct_absorption_percent": 10.4}, "ground_state": {"method": "r²SCAN+U", "program": "dft", "energy_above_hull_meV_per_atom": 92, "magnetic_order": "ferromagnetic", "kind_of_order_is_decided_in_this_method": false}, "notes_on_the_results": {"notes": ["Every transition is moved up by 1.55 eV, which makes the least direct gap 2.51 eV, as in HSE06. The band gap in HSE06 is 2.31 eV, and without phonons nothing is absorbed between the two.", "The transition across r²SCAN+U's least direct gap, at a point near k = (0.18, 0, −0.19), is weak: its Kane energy 2|p|²/m is 0.09 eV, as a mean over polarisations. No transition at that point up to 3.0 eV higher has a mean Kane energy of 1 eV. But absorption is strong just above that gap, so the transition across the least direct gap doesn't describe the edge.", "The polarisations' onsets lie close together: their spread, from where one reaches 1 per μm to where all do, is 0.06 eV.", "Up to 10 eV, the mean ε₂, smoothed by 0.1 eV, has peaks of 8.3 at 2.8 eV, 1.5 at 3.9 eV and 5.1 at 7.0 eV.", "The mean index rises by 0.9540 from 656 to 486 nm, for an Abbe number of 1.5, which doesn't count, since the crystal absorbs at or near those wavelengths.", "Sunlight (AM1.5G) offers 8.8 mA/cm² above the band gap of 2.31 eV, of which a film 500 nm thick on a mirror, with no reflection at its front, absorbs 5.6 by direct transitions. With only the radiative loss of a perfect absorber with that gap, a film's efficiency would be 10.4%. That is as uncertain as the absorption near the edge.", "The shift exceeds the gap that it corrects, so the strength of the absorption near the edge is uncertain. Where that absorption is strong, the index is uncertain too, even at long wavelengths. In a magnet one shift for all transitions is crude, and those within an ion's own shell, which colour many such crystals, are missing.", "The remaining notes are on the crystal's structure and ground state.", "The crystal's relaxation moved far from the starting structure.", "The magnetic order is undecided, since the lowest states are too close to rank with confidence.", "The gap depends on the order: in r²SCAN+U and on the same k-points, another state, with opposed spins and no net moment, has a gap that is 0.23 eV wider."]}, "run_times": {"this_property": ["HSE06 single point with band energies (11 atoms, 48 k-points, bands at 6 k-points, spin-polarised): 22 s on 16 vCPUs (AMD EPYC).", "r²SCAN+U single point with independent-particle optics (11 atoms, 320 k-points, 100 bands, k·p interpolation between the k-points, spin-polarised): 66 s on 16 vCPUs (AMD EPYC).", "r²SCAN+U single point with independent-particle optics (11 atoms, 320 k-points, 1 k-point for the optics, 35 empty bands, spin-polarised): 53 s on 16 vCPUs (AMD EPYC).", "Together these used 38 vCPU-minutes."]}}